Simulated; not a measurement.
{"formula": "Ba3La2UP6", "space_group": "C2/m", "property": "refractive index and optical absorption", "method": {"name": "r²SCAN+rVV10 by independent particles, moved to HSE06's gap, without excitons, local fields, phonons or spin–orbit coupling", "program": "dft", "known_error": "In our tests on 54 crystals with direct gaps over 1.2 eV, it missed the refractive index measured below the gap by 3% on average, while Abbe numbers were about a quarter too high, and absorption near the edge was often only half the measured."}, "notes": ["The onsets share the error of HSE06's gap. In our three tests on gaps that end in an empty f level, HSE06 without spin–orbit coupling lay 0 to 1.1 eV above the measured optical gap.", "Coordinates of k are in the reciprocal axes of the conventional cell."], "caution": "The crystal's structure or ground state is in some doubt; see the notes after the results.", "structure": {"cell": {"a": 7.464, "b": 12.911, "c": 7.718, "beta": 108.8}, "sites": [["Ba", "2a", 0, 0, 0], ["Ba", "4g", 0, 0.3291, 0], ["La", "4h", 0, 0.166, 0.5], ["U", "2d", 0, 0.5, 0.5], ["P", "4i", 0.2671, 0, 0.7083], ["P", "8j", 0.2206, 0.3481, 0.7067]], "relaxed_in": "r²SCAN+rVV10", "starting_structure": "a calculated one from the Alexandria database"}, "values": {"refractive_index_at_long_wavelengths": 3.35, "electronic_permittivity": 11.2, "refractive_index_at_589_nm": 3.54, "refractive_index_at_589_nm_by_polarisation": {"at 4° from a": 3.49, "nearly perpendicular to the ab plane": 3.35, "along b": 3.82}, "birefringence_at_long_wavelengths": 0.142, "birefringence_at_589_nm": 0.467, "abbe_number": null, "onset_of_direct_absorption_at_1_per_μm_eV": 1.19, "onset_above_band_gap_eV": 0.12, "onset_of_direct_absorption_at_10_per_μm_eV": 1.45, "direct_absorption_at_589_nm_per_μm": 36, "efficiency_of_an_ideal_solar_cell_0.5_μm_thick_by_direct_absorption_percent": 28.9}, "ground_state": {"method": "r²SCAN+rVV10", "program": "dft", "energy_above_hull_meV_per_atom": 43, "magnetic_order": "none"}, "notes_on_the_results": {"notes": ["Every transition is moved up by 0.37 eV, which makes the least direct gap 1.14 eV, as in HSE06. The band gap in HSE06 is 1.07 eV, and without phonons nothing is absorbed between the two.", "The transition across r²SCAN+rVV10's least direct gap, at a point near k = (0.15, 1, 0.35), is weak: its Kane energy 2|p|²/m is 0.06 eV, as a mean over polarisations. The first transition at that point whose mean Kane energy is 1 eV or more lies 2.21 eV higher.", "The polarisations' onsets lie close together: their spread, from where one reaches 1 per μm to where all do, is 0.06 eV.", "Up to 8 eV, the mean ε₂, smoothed by 0.1 eV, has peaks of 12 at 1.6 eV, 11 at 2.2 eV and 8.0 at 6.5 eV.", "Light of 589 nm lies above the direct gap, so the index there is the real part of a complex one, which we haven't tested and which can change fast with the wavelength. The mean index doesn't rise from 656 nm to 486, where it is 3.51 and 2.75, so it has no Abbe number.", "Sunlight (AM1.5G) offers 45.0 mA/cm² above the band gap of 1.07 eV, of which a film 500 nm thick on a mirror, with no reflection at its front, absorbs 40.6 by direct transitions. With only the radiative loss of a perfect absorber with that gap, a film's efficiency would be 28.9%.", "With an empty 5f shell, the real absorption can begin far under HSE06's gap. UO₃'s begins about 1 eV under it (Wei et al., Chem. Sci. 16, 6744, 2025), and uranyl salts absorb from 2.5 eV (Skrodzki et al., Sci. Rep. 8, 11629, 2018), though our HSE06 gives UO₂F₂ a gap of 5.0 eV. If p, d or f levels of uranium form a band edge, spin–orbit coupling mixes them, which can brighten a weak or forbidden transition, though not one that parity forbids. r²SCAN+rVV10 misplaces the f levels of La and uranium, so the transitions from or to them are unreliable.", "The remaining notes are on the crystal's structure and ground state.", "At its size, the gap in r²SCAN+rVV10 is typically 20 to 40% too narrow, by our tests, and can be under half the real one."]}, "run_times": {"this_property": ["HSE06 single point with band energies (12 atoms, 45 k-points, bands at 10 k-points): 3.0 min on 16 vCPUs (AMD EPYC).", "r²SCAN+rVV10 single point with independent-particle optics (12 atoms, 100 k-points, 162 bands, k·p interpolation between the k-points): 56 s on 16 vCPUs (Intel Xeon).", "r²SCAN+rVV10 single point with independent-particle optics (12 atoms, 100 k-points, 1 k-point for the optics, 71 empty bands): 47 s on 16 vCPUs (Intel Xeon).", "Together these used 76 vCPU-minutes."]}}